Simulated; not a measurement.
{"formula": "CuScS2", "space_group": "P3m1", "property": "point defect", "of": {"defect": "F on S's site", "site": ["S", "1a", 0, 0, 0.6232]}, "method": {"name": "HSE06 supercell at one k-point, with the atoms held where r²SCAN left them after a search in PBEsol, and corrected for its size", "program": "VASP 6.6.1, with our DFT code for the band gap and the permittivities, and pydefect 0.10.1 for the correction", "known_error": "Twenty donors' levels were 0.13 eV from measured ones on average, but the eight deeper than 0.1 eV were 0.3 off and the worst 1.2."}, "notes": ["Charges from +1 to −1 were calculated, in a supercell of 48 atoms whose images lie 9.6 Å apart. There, at one mean-value k-point, away from Γ, VASP relaxed nine defect structures with PBEsol, and then, with r²SCAN, the best at each charge that the defect held. A relaxation stops, often at its first step in the second functional, once it is predicted to gain under 4 meV more in the first or 8 meV in the second, and that gain is counted. One that runs out of steps may have up to 50 meV left. The size correction (after Kumagai and Oba) uses a static permittivity of 12 to 21 by axis. Of two sites it is on the one that is lowest at a charge of +1, by 0.18 eV in PBEsol. Its other charges were started only there, and on another site its levels may differ.", "Only the nearest neighbours are listed, so longer bonds may be left out.", "A shallow level's depth isn't the hybrid's own, since the model takes its mass and permittivity from the study in r²SCAN.", "The remaining notes are on the crystal's structure and ground state.", "r²SCAN puts Cu's and Ag's filled d levels too high, so such a compound's gap is typically 0.6 to 1.1 eV too narrow, and can close."], "caution": "Some of these results are doubtful; see the notes after them.", "values": {"host_band_gap_eV": 1.89, "stable_charges": [1, 0], "transition_levels": [{"charges": "+1/0", "above_valence_band_eV": 1.86, "below_conduction_band_eV": 0.04, "kind": "shallow donor"}]}, "structure": {"cell": {"a": 3.735, "c": 5.997}, "sites": [["Cu", "1a", 0, 0, 0], ["Sc", "1b", "1/3", "2/3", 0.3989], ["S", "1a", 0, 0, 0.6232], ["S", "1c", "2/3", "1/3", 0.1401]], "relaxed_in": "r²SCAN", "starting_structure": "a measured one from the Crystallography Open Database"}, "ground_state": {"method": "r²SCAN", "program": "our DFT code", "energy_above_hull_meV_per_atom": 0, "magnetic_order": "none"}, "notes_on_the_results": {"notes": ["VASP then ran HSE06 on two of the defect's structures and on the perfect cell, with the atoms held. Those are the states that were stable in r²SCAN or might become so, and the hybrid hasn't tested any other charge. The valence-band top is the perfect cell's highest level, moved by r²SCAN's step from its k-point to the true top, and the gap of 1.9 eV is HSE06's by our DFT code.", "As the Fermi level rises through the gap, the defect's charge goes from +1 to 0. (+1/0) is shallow: no deeper state of its electron was found, and a hydrogen-like model with a calculated band mass of 0.8 free-electron masses binds it by roughly 0.035 eV. No negative state was found to be stable in the gap.", "Counting from the valence-band top, the study from r²SCAN's energies, in the same gap, has (+1/0) shallow, about 0.035 eV from the conduction-band bottom by a hydrogen-like model.", "At a charge of +1, it has 3 Sc at 2.26 Å, where S had 1 Cu at 2.26 Å and 3 Sc at 2.54 Å (of which 1 Cu is now 3.35 Å away), and lies 0.6 Å off the site.", "In HSE06 some of the charge is in a band at a charge of 0, so that state is left out.", "At a charge of −1 the extra electrons spread widely from each of the search's usual starting structures that settled in PBEsol, whose conduction band lies too low. So four distorted starting structures were relaxed again at a k-point where that band lies 0.12 eV higher. None gave a settled structure with those electrons localised in the gap. A DX centre isn't ruled out.", "These further numbers aren't settled. A state at a charge of 0 isn't counted, since some of the charge is in a band. If it is counted, then by HSE06's own states, at +1 and 0, (+1/0) lies 0.05 eV inside the conduction band. The energy of so spread an electron depends on the cell. At its one k-point, the perfect crystal's lowest empty level lies 0.32 eV above the conduction-band bottom, and the electron gains up to 0.15 eV by exchange with itself."]}, "run_times": {"this_property": ["Our DFT code, r²SCAN single point (4 atoms, 144 k-points): 5 s on 4 vCPUs (AMD EPYC).", "Our DFT code, HSE06 single point with band energies (4 atoms, 243 k-points, bands at 2 k-points): 26 s on 16 vCPUs (AMD EPYC).", "Our DFT code, r²SCAN single point with band energies (4 atoms, 288 k-points, bands at 4 k-points): 6 s on 4 vCPUs (AMD EPYC).", "Our DFT code, r²SCAN DFPT Γ-point phonons, permittivity and Born charges with their ground state (4 atoms, 243 k-points, further k-points of its own for the field's response): 38 s on 4 vCPUs (AMD EPYC).", "pydefect, finite-size charge corrections, 9 runs: 1 to 3 s each on 4 vCPUs, summing to 19 s.", "Its runs, timed or not, include those on the perfect crystal, and the semilocal search for the defect's structures."]}}